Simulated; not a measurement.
{"formula": "Ga4SiO8", "space_group": "C2/m", "property": "point defect", "of": {"defect": "Mg on Ga's site", "site": ["Ga", "4i", 0.2435, 0, 0.6434]}, "method": {"name": "HSE06 supercell at one k-point, with the atoms held where r²SCAN left them after a search in PBEsol, and corrected for its size", "program": "VASP 6.6.1, with our DFT code for the band gap and the permittivities, and pydefect 0.10.1 for the correction", "known_error": "Only two deep acceptors' levels were checked, which were 0.06 and 0.13 eV deeper than measured; it binds localised holes less deeply than our study in r²SCAN, by up to 2 eV in the widest gaps."}, "notes": ["Only the nearest neighbours are listed, so longer bonds may be left out.", "The remaining notes are on the crystal's structure and ground state.", "The gap in r²SCAN is typically 20 to 30% too narrow, by our tests."], "caution": "Some of these results are doubtful; see the notes after them.", "structure": {"cell": {"a": 12.291, "b": 2.942, "c": 9.311, "beta": 126.2}, "sites": [["Ga", "4i", 0.2435, 0, 0.6434], ["Ga", "4i", 0.461, 0, 0.2774], ["Si", "2a", 0, 0, 0], ["O", "4i", 0.1156, 0, 0.7031], ["O", "4i", 0.1523, 0, 0.2066], ["O", "4i", 0.3544, 0, 0.5367], ["O", "4i", 0.4447, 0, 0.0681]], "relaxed_in": "r²SCAN", "starting_structure": "a calculated one from the Alexandria database"}, "values": {"host_band_gap_eV": 4.59, "stable_charges": [0, -1], "further_charges_may_be_stable": true, "transition_levels": [{"charges": "0/-1", "above_valence_band_eV": 0.74, "below_conduction_band_eV": 3.86}]}, "ground_state": {"method": "r²SCAN", "program": "our DFT code", "energy_above_hull_meV_per_atom": 65, "magnetic_order": "none"}, "notes_on_the_results": {"notes": ["Charges from +1 to −1 were calculated, in a supercell of 78 atoms whose images lie 9.6 Å apart. There, at one mean-value k-point, away from Γ, VASP relaxed ten defect structures with PBEsol, and then, with r²SCAN, the best at each charge that the defect held. A relaxation stops, often at its first step in the second functional, once it is predicted to gain under 4 meV more in the first or 8 meV in the second, and that gain is counted. One that runs out of steps may have up to 50 meV left. The size correction (after Kumagai and Oba) uses a static permittivity of 8.8 to 12.5 by axis. Of two sites it is on the one that is lowest at a charge of −1, by 0.19 eV in PBEsol. Its other charges were started only there, and on another site its levels may differ.", "VASP then ran HSE06 on two of the defect's structures and on the perfect cell, with the atoms held. Those are the states that were stable in r²SCAN or might become so, and the hybrid hasn't tested any other charge. The valence-band top is the perfect cell's highest level, moved by r²SCAN's step from its k-point to the true top, and the gap of 4.6 eV is HSE06's by our DFT code.", "As the Fermi level rises through the gap, the defect's charge goes from 0 to −1. (0/−1) lies 0.74 eV above the valence-band top and 3.86 eV below the conduction-band bottom. No positive state was found to be stable in the gap (but no starting structure put a second hole into the first one's distortion).", "Counting from the valence-band top, the study from r²SCAN's energies, in the same gap, has (0/−1) at 1.31 eV. That study's energy at a charge of 0 isn't plain r²SCAN's, whose self-interaction tends to spread a carrier. The trapped hole's energy is taken from its orbital, as calculated in the same structure without that carrier.", "At a charge of −1, it has 6 O at 1.96 to 2.17 Å, where Ga had 6 O at 1.91 to 2.11 Å. At a charge of 0, with one unpaired electron and 67% of the atoms' spin on one O, it has 6 O at 1.96 to 2.14 Å, where Ga had 6 O at 1.91 to 2.11 Å.", "With self-interaction taken out, the study in r²SCAN traps a hole 1.31 eV from the valence-band top, at a charge of 0. Methods can differ by half an eV or more on such a carrier, even on one structure.", "HSE06 often makes so wide a gap too narrow, by a few tenths of an eV or, in the widest, by over 2 eV, so levels may lie further from one edge or both than is given, and one just inside the true gap may be missed."]}, "run_times": {"this_property": ["Our DFT code, r²SCAN single point (13 atoms, 81 k-points): 6 s on 4 vCPUs (AMD EPYC).", "Our DFT code, HSE06 single point with band energies (13 atoms, 48 k-points, bands at 1 k-point): 34 s on 16 vCPUs (AMD EPYC).", "Our DFT code, r²SCAN single point with band energies (13 atoms, 144 k-points, bands at 4 k-points): 9 s on 4 vCPUs (AMD EPYC).", "Our DFT code, r²SCAN DFPT Γ-point phonons, permittivity and Born charges with their ground state (13 atoms, 81 k-points, further k-points of its own for the field's response): 24 s on 16 vCPUs (AMD EPYC).", "pydefect, finite-size charge corrections, 19 runs: 2 to 3 s each on 4 vCPUs (AMD EPYC), summing to 43 s.", "Its runs, timed or not, include those on the perfect crystal, and the semilocal search for the defect's structures."]}}